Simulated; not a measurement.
{"guest": "I", "face": "NiSi(111)", "about": "I in place of Si, from the face inwards. That bears on whether it gathers at the face of a growing film of NiSi, or is buried in it. The face was cut from the crystal with a = 5.16, b = 3.36, c = 5.60 Å, with Ni and Si outermost.", "method": "Plane-wave PAW DFT in VASP 6.6.1, with its usual datasets at 450 eV. rev-vdW-DF2 made the structures, from the proposals of the learned potential PET-MAD. RPBE, BEEF-vdW and r²SCAN+rVV10 are single points on those, with all lengths scaled to each one's own lattice. The face is an ideal one, in a small cell with no other defect, and energies are electronic unless they say otherwise. The slab is Ni36Si40, 10.7 Å thick with its lowest 26 atoms held, in a cell of 0.77 nm² by 24.3 Å. Its k-mesh is 2×3 shifted for structures and 4×5 shifted for energies, which are extrapolated from a Gaussian smearing of 0.2 eV, and have a dipole correction. The slab's runs have no spin, and each state was tested for a magnet from one start in rev-vdW-DF2. As the clean slab relaxed, an atom moved by 0.33 Å from the ideal cut. Against rev-vdW-DF2's, lengths are +1.0% in RPBE, +0.5% in BEEF-vdW, -0.8% in r²SCAN+rVV10. The guest is counted from HI less ½ H2, in the gas, and the atom that it replaces from solid Si, which needn't be in equilibrium with this compound.", "search": "One Si atom was replaced in each of 4 of its planes. At each site, PET-MAD relaxed 32 starts up to 1.5 Å off the site, and DFT the lowest one or two that stayed within 2.4 Å of it and left the other atoms on theirs. Any structure in which whole planes of the film had slid was set aside, even if lower, since these values are for the unfaulted film. The guest may be lower between the atoms, on top of the face, or where a neighbour has filled the site, none of which is sought here, and nor is any barrier.", "known_errors": ["Our check against measurements, mostly quoted ones, had only lone atoms in pure metals, with no halogen and only two on a lattice site. It added the interstitials' zero-point energies. For the deepest H's energy against the enthalpy of solution in the bulk, in 14 cases (H), rev-vdW-DF2 was off by a mean 0.11 eV (24% of their mean size), and by 21% in the changes between them, which met our mark. The first figure is 42% in RPBE, 52% in BEEF-vdW and 23% in r²SCAN+rVV10. For the face's state against the deepest, beside the enthalpy of segregation, in 15 cases (C, S, Si and H), rev-vdW-DF2 was off by a mean 0.29 eV (23% of their mean size), and by 56% in the changes between them, which missed our mark. The first figure is 25% in RPBE, 25% in BEEF-vdW and 30% in r²SCAN+rVV10. Those on a lattice site were off by 0.70 eV (50%) and 0.75 eV (79%), against measurements that we had marked beforehand as weak.", "In random samples, the differences between a case's states and tops moved by a mean 0.01 eV (1% of their mean size) and at most 0.10 eV, in 174 cases, with two more k-points each way in rev-vdW-DF2. Lone atoms' formation energies then moved by a mean 0.01 eV (1% of their mean size) and at most 0.14 eV, in 171 cases. The Bader charges' grid wasn't tested.", "Our DFT code, a second code with its own datasets, differed on the energies between states and tops by a mean 0.02 eV (1% of their mean size) and at most 0.14 eV, in 122 cases, and in r²SCAN+rVV10 by a mean 0.02 eV (1% of their mean size) and at most 0.15 eV, in 122 cases. It didn't repeat the formation energies.", "On lattice sites, a larger slab moved those differences in rev-vdW-DF2 by a mean 0.11 eV (13% of their mean size) and at most 0.53 eV, in 18 cases, and the formation energies by a mean 0.09 eV (5% of their mean size) and at most 0.59 eV, in 20 cases.", "Between the atoms, a larger slab moved those differences in rev-vdW-DF2 by a mean 0.08 eV (4% of their mean size) and at most 0.37 eV, in 9 cases, and the formation energies by a mean 0.05 eV (4% of their mean size) and at most 0.20 eV, in 9 cases.", "With three times the starts, on the same potential, 1 of 119 states and 1 of 15 tops were new or over 0.05 eV lower."], "sites": [{"site_under_the_outermost_atoms_Å": 0.0, "the_guest_lies": "beside or over the vacancy, rather than in it", "formation_energy_eV": {"rev-vdW-DF2": -0.57, "RPBE": 0.0, "BEEF-vdW": -0.43, "r²SCAN+rVV10": -0.48, "range": "0.57 eV, 154% of their mean size", "signs": "too near zero to tell"}, "energy_over_that_at_4.9_Å_eV": {"rev-vdW-DF2": -3.84, "RPBE": -3.88, "BEEF-vdW": -3.93, "r²SCAN+rVV10": -4.24, "range": "0.40 eV, 10% of their mean size", "signs": "agree"}, "in_rev-vdW-DF2": {"move_off_the_site_Å": 0.8, "height_over_the_clean_face's_outermost_atoms_Å": 0.74, "nearest_neighbours_Å": {"Ni": [2.58, 2.67, 2.76, 2.91], "Si": [3.13]}, "bader_charge_e": -0.14, "largest_move_of_a_film_atom_Å": 0.14, "it_and_its_neighbours_Å": "I 0.00 0.00 0.74; Ni 0.60 -2.15 -0.55; Ni -2.51 0.05 -0.18; Ni 1.73 0.04 -1.40; Ni -0.68 1.46 -1.68; Si -1.81 -2.16 -0.62"}}, {"site_under_the_outermost_atoms_Å": 0.3, "the_guest_lies": "beside or over the vacancy, rather than in it", "formation_energy_eV": {"rev-vdW-DF2": -0.63, "RPBE": -0.16, "BEEF-vdW": -0.59, "r²SCAN+rVV10": -0.61, "range": "0.47 eV, 94% of their mean size", "signs": "agree"}, "energy_over_that_at_4.9_Å_eV": {"rev-vdW-DF2": -3.9, "RPBE": -4.05, "BEEF-vdW": -4.09, "r²SCAN+rVV10": -4.38, "range": "0.48 eV, 12% of their mean size", "signs": "agree"}, "in_rev-vdW-DF2": {"move_off_the_site_Å": 1.42, "height_over_the_clean_face's_outermost_atoms_Å": 1.11, "nearest_neighbours_Å": {"Ni": [2.52, 2.57]}, "bader_charge_e": -0.2, "largest_move_of_a_film_atom_Å": 0.14, "it_and_its_neighbours_Å": "I 0.00 0.00 1.11; Ni -0.03 1.96 -0.48; Ni 2.15 0.43 -0.24"}}, {"site_under_the_outermost_atoms_Å": 2.5, "the_guest_lies": "in the site", "formation_energy_eV": {"rev-vdW-DF2": 3.04, "RPBE": 3.7, "BEEF-vdW": 3.3, "r²SCAN+rVV10": 3.52, "range": "0.66 eV, 19% of their mean size", "signs": "agree"}, "energy_over_that_at_4.9_Å_eV": {"rev-vdW-DF2": -0.22, "RPBE": -0.19, "BEEF-vdW": -0.2, "r²SCAN+rVV10": -0.25, "range": "0.06 eV, 28% of their mean size", "signs": "agree"}, "in_rev-vdW-DF2": {"move_off_the_site_Å": 0.23, "height_over_the_clean_face's_outermost_atoms_Å": -2.28, "nearest_neighbours_Å": {"Ni": [2.48, 2.49, 2.51, 2.52, 2.54, 2.55], "Si": [2.94, 3.0]}, "bader_charge_e": 0.05, "largest_move_of_a_film_atom_Å": 0.44, "it_and_its_neighbours_Å": "I 0.00 0.00 -2.28; Ni -0.35 0.22 0.17; Ni 1.70 -0.01 -4.10; Ni 0.70 -2.32 -2.97; Ni 1.61 1.71 -1.37; Ni -2.52 0.07 -2.62; Ni -0.75 1.46 -4.24; Si -1.68 -2.25 -3.17; Si 0.62 -2.19 -0.33"}}, {"site_under_the_outermost_atoms_Å": 4.9, "the_guest_lies": "in the site", "formation_energy_eV": {"rev-vdW-DF2": 3.27, "RPBE": 3.89, "BEEF-vdW": 3.5, "r²SCAN+rVV10": 3.77, "range": "0.62 eV, 17% of their mean size", "signs": "agree"}, "in_rev-vdW-DF2": {"move_off_the_site_Å": 0.14, "height_over_the_clean_face's_outermost_atoms_Å": -4.81, "nearest_neighbours_Å": {"Ni": [2.44, 2.5, 2.5, 2.51, 2.51, 2.51], "Si": [2.91, 2.92]}, "bader_charge_e": 0.04, "largest_move_of_a_film_atom_Å": 0.33, "it_and_its_neighbours_Å": "I 0.00 0.00 -4.81; Ni 1.78 0.03 -6.50; Ni 0.76 -2.30 -5.44; Ni -2.48 0.04 -5.14; Ni 1.67 1.68 -4.00; Ni -0.11 0.23 -2.32; Ni -0.68 1.46 -6.74; Si 0.67 -2.13 -2.95; Si -1.65 -2.24 -5.72"}}], "run_times": ["rev-vdW-DF2 single points on a crystal at several volumes in VASP, 2 runs (2 to 8 atoms): 395 to 1,259 s each on 16 vCPUs (AMD EPYC).", "RPBE single points on a crystal at several volumes in VASP, 2 runs (2 to 8 atoms): 23 to 200 s each on 16 vCPUs (AMD EPYC).", "BEEF-vdW single points on a crystal at several volumes in VASP, 2 runs (2 to 8 atoms): 395 to 592 s each on 16 vCPUs (AMD EPYC).", "r²SCAN+rVV10 single points on a crystal at several volumes in VASP, 2 runs (2 to 8 atoms): 367 to 719 s each on 16 vCPUs (AMD EPYC).", "a search with the learned potential PET-MAD, 5 runs (76 atoms): 60 to 165 s each on 16 vCPUs (AMD EPYC).", "rev-vdW-DF2 relaxation of a slab in VASP, with the learned potential PET-MAD choosing the steps, 8 runs (76 atoms): 400 to 945 s each on 16 vCPUs (AMD EPYC, Intel Xeon).", "rev-vdW-DF2 single point on a slab in VASP, with Bader's charges by critic2, 5 runs (76 atoms): 640 to 1,147 s each on 16 vCPUs (AMD EPYC, Intel Xeon).", "RPBE, BEEF-vdW and r²SCAN+rVV10 single points on a slab in VASP, 5 runs (76 atoms): 3,571 to 5,316 s each on 16 vCPUs (AMD EPYC, Intel Xeon).", "rev-vdW-DF2 test for spin in VASP, 5 runs (76 atoms): 3,845 to 7,216 s each on 16 vCPUs (AMD EPYC).", "rev-vdW-DF2 relaxation of a molecule, and its single points in four functionals, in VASP, 2 runs (2 atoms): 132 to 291 s each on 16 vCPUs (AMD EPYC, Intel Xeon)."]}